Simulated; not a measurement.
{"formula": "AgScSnTe3", "space_group": "Cmcm", "property": "Bader charges", "method": {"name": "r²SCAN+rVV10, with Bader's analysis of the density", "program": "our DFT code", "known_error": "In our tests on over 100 crystals, our DFT code's and VASP's mean charges of an element differed by 0.01 e in the median, and by about 0.3 e at most, in perchlorates, where our DFT code's match a calculation with all the electrons."}, "notes": ["A Bader charge is not an oxidation state: in a salt it's usually smaller, and in an alloy it also counts how the atoms share the space.", "Our own script averages the atoms' charges, and gives any maximum of the density on a bond between two like atoms of a non-metal or metalloid to those atoms.", "The values leave out spin–orbit coupling.", "The remaining notes are on the crystal's structure and ground state.", "r²SCAN+rVV10 puts Cu's and Ag's filled d levels too high, so such a compound's gap is typically 0.6 to 1.1 eV too narrow, and can close.", "With spin–orbit coupling a gap in r²SCAN+rVV10 is usually too narrow, so it needn't be nearer the real one than the gap without."], "structure": {"cell": {"a": 4.224, "b": 14.292, "c": 10.893}, "sites": [["Ag", "4c", 0, 0.471, 0.25], ["Sc", "4a", 0, 0, 0], ["Sn", "4c", 0, 0.7673, 0.25], ["Te", "4c", 0, 0.096, 0.25], ["Te", "8f", 0, 0.3575, 0.0485]], "relaxed_in": "r²SCAN+rVV10", "starting_structure": "a calculated one from the Open Quantum Materials Database"}, "values": {"mean_charges_e": {"Ag": -0.02, "Sc": 1.68, "Sn": 0.8, "Te": -0.82}, "mean_basin_volumes_Å3": {"Ag": 20.6, "Sc": 12.3, "Sn": 25.1, "Te": 35.5}}, "ground_state": {"method": "r²SCAN+rVV10", "program": "our DFT code", "energy_above_hull_meV_per_atom": 80, "magnetic_order": "none"}, "run_times": {"this_property": ["Our DFT code, r²SCAN+rVV10 single point with Bader charges (12 atoms, 144 k-points): 43 s on 4 vCPUs (AMD EPYC)."]}}